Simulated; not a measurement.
{"film": "amorphous Ga₂O₃", "defect": "an oxygen vacancy", "method": "Plane-wave PAW DFT in VASP 6.6.1, with the potentials In_d, Ga_d_GW, Zn, O and H, at 450 eV, in a periodic amorphous cell of about 72 metal atoms, made self-consistent at the one k-point (¼, ¼, ¼). Each run begins with a rough one in PBEsol, which in a charged cell gives a BRMIX warning, as it starts from neutral atoms. Every run is a single point at a structure that r²SCAN relaxed in our DFT code, in a cell that a learned potential had quenched. A defect's structure is a minimum from a search about one site. It needn't be the lowest there, nor its charge the stable one. The cell has one defect for about 100 O, and a uniform background cancels any charge. Its O are matched to the perfect film's by the least movement, which also names any vacant site, and a distance from the defect is from the nearest of that site and its H. r²SCAN and LAK are meta-GGAs, and HSE06 is a screened hybrid. A shift is a core electron's binding energy, as XPS sees it, less its element's mean in the perfect cell. An initial-state shift has no hole, and is that of the depth of r²SCAN's 1s level, for the metals too. A shift with the hole comes from the cost in total energy of taking an electron from one atom's O 1s, In 3d, Ga 2p or Zn 2p shell and out of the cell, while the valence electrons relax, without spin, and the atoms and the other core electrons are held. That cost less the 1s level's depth is set against its mean over eight O, or two atoms of that metal, drawn at random from the perfect cell, and the difference is added to the initial-state shift. A defect's cell is aligned with the perfect one on the levels of the half of the atoms that lie furthest from the defect. The atoms described are any hydroxyl's O, the nearest metal to any H on metal and, where electrons are trapped, the nearby metal or pair of metals whose spheres gain most s electrons in r²SCAN. Beside an H, those must also match the metals that hold the electrons in our DFT code. If that leaves no O or no metal, the most changed one is added, which is that within 4 Å whose 1s level the defect moves most, up or down. In, Ga and Zn count as bonded to O within 2.65, 2.35 and 2.5 Å, and to H within 2.45, 2.2 and 2.25, and H to O within 1.3.", "film's_making": "The film is modelled by 8 cubic, periodic and stoichiometric cells of 180 atoms, with no surface and no hydrogen of their own. A learned potential cooled each from a melt, at 10 K/ps from 1,900 to 700 K, at no pressure. r²SCAN relaxed the cells to zero pressure, though a cube keeps a shear stress of about 1 GPa, and aged them: it put a vacancy (neutral, and +2) or a proton at each O, or a hydride beside each metal atom, relaxed, undid that and relaxed again, and kept any form that was over 0.04 eV lower with no O–O or metal–metal bond. A wider search can still find lower ones. A sputtered or ALD film isn't made so, and its structure may differ.", "known_errors": "An initial-state shift can have the wrong sign beside a defect: in our first 450 or so defects, r²SCAN's hole added 0.4 to 1.0 eV at a hydroxyl, and took 0.3 to 1.0 eV from a metal with trapped electrons, 0.2 ± 0.1 from a hydride's metal and 0.1 ± 0.2 from an O beside a vacancy. Beside a charged defect that was alone, with no free carriers, the shifts would be roughly 0.2 eV higher for each positive charge and lower for each negative one, which can be 100% of them, and that isn't added. The few drawn atoms leave the zero of the shifts with a hole unsure by about 0.04 eV, or 8% of a shift of 0.5 eV. In five defects' cells, a cutoff of 600 eV or four k-points moved r²SCAN's shifts by at most 0.01 eV, or 2% of their mean size. Between gases, such shifts were within about 5% of those of PySCF with all electrons, though each metal had only two or three gases. No larger cell was tried, and no second code has repeated a film.", "lab_check": "Against hydroxyls' measured O 1s shifts in eight crystalline hydroxides and oxyhydroxides, r²SCAN's were 14% (0.16 eV) off on average, mostly too small, which passes our bar of 25%. LAK's and HSE06's were 12% off. In amorphous InGaZnO₄, ZnGa₂O₄ and ZnAl₂O₄, seven separations of O 1s from a metal's line, less the same in that metal's own oxide, were 92% (0.23 eV) off in r²SCAN, which misses that bar, though the sources themselves scatter by 0.1 to 0.3 eV. The shifts of metal–metal bonds in GaSe and InSe had the right sign and were 33% too small, but are too few for a test. No shift at a vacancy or a hydride was checked.", "series": "XPS shifts: oxygen vacancies in amorphous Ga₂O₃", "cell": {"name": "cell 4, site 168", "atoms_with_no_defect": "Ga72 O108", "side_Å": 12.82, "film's_density_g/cm³": 5.26}, "charge": "+2", "metals_about_the_vacant_site_in_the_perfect_film": "Ga3", "atoms_within_4_Å_of_the_defect_or_described_below,_by_their_numbers_in_this_cell,_xyz_in_Å": "the vacant site: 0.00 0.00 0.00; O 162: 1.37 -1.09 1.61; Ga 68: 1.73 0.74 1.46; O 101: 1.78 1.57 -0.20; Ga 33: -2.19 -0.10 1.08; O 172: -2.84 0.31 -0.66; Ga 37: 1.15 -1.47 -2.29; O 175: 2.62 -0.85 -1.19; O 86: 0.84 -2.76 -0.88; O 169: -1.29 -0.94 2.68; Ga 35: 1.13 -2.81 1.00; O 103: 0.75 0.97 3.02; O 97: -2.64 -1.81 0.64; O 146: -0.59 -1.63 -2.96; Ga 5: 0.57 -0.95 3.35; Ga 11: 3.13 0.94 -1.34; O 168: -1.40 1.06 -3.14; O 113: 0.55 3.22 1.63; O 90: -2.62 1.26 2.25; Ga 27: -2.13 -0.64 -2.94; O 115: 1.48 -0.05 -3.41; O 73: -2.44 2.91 0.02; Ga 36: 1.64 3.45 0.21", "about_this_form": ["The film doesn't go back once this defect is undone, so its changes include a lasting rearrangement."], "atoms": [{"line": "O 1s of atom 101", "is": "the most changed O within 4 Å", "neighbours_(and_how_many_O_each_metal_has)": "Ga at 1.85 Å (4 O), Ga at 1.88 Å (4 O), Ga at 1.92 Å (4 O)", "from_the_defect_Å": 2.38, "in_the_perfect_film": "Ga at 1.85 Å (4 O), Ga at 1.87 Å (5 O), Ga at 1.90 Å (5 O)", "moved_from_there_Å": 0.26, "initial-state_shift_in_r²SCAN_eV": 0.64, "of_which_the_change_from_the_perfect_film_eV": 0.66, "shift_with_the_hole_eV": {"r²SCAN": 0.72, "LAK": 0.73, "HSE06": 0.75}}, {"line": "Ga 2p of atom 33", "is": "the most changed metal within 4 Å", "neighbours": "O at 1.82, 1.84, 1.89 and 2.02 Å; nearest metal Ga at 2.77 Å", "from_the_defect_Å": 2.45, "in_the_perfect_film": "O at 1.82, 1.83, 1.88 and 2.00 Å; nearest metal Ga at 2.93 Å", "moved_from_there_Å": 0.66, "initial-state_shift_in_r²SCAN_eV": 0.8, "of_which_the_change_from_the_perfect_film_eV": 0.78, "shift_with_the_hole_eV": {"r²SCAN": 0.78, "LAK": 0.74, "HSE06": 0.85}}], "other_atoms_within_4_Å": {"columns": "the atom (and its neighbours), its distance from the defect in Å, its initial-state shift in r²SCAN, and the change in that from the perfect film, in eV", "rows": ["O 162 (Ga3) 2.37 0.53 0.43", "Ga 68 (4 O, was 5 O) 2.38 0.49 0.17", "O 172 (Ga3, was Ga4) 2.93 0.34 -0.07", "Ga 37 (5 O) 2.96 -0.06 0.17", "O 175 (Ga3) 3.00 0.10 0.12", "O 86 (Ga3) 3.01 0.14 0.13", "O 169 (Ga3) 3.12 0.47 0.50", "Ga 35 (4 O) 3.18 0.31 0.36", "O 103 (Ga3) 3.25 -0.13 -0.15", "O 97 (Ga3) 3.26 -0.13 0.23", "O 146 (Ga3) 3.43 -0.47 -0.18", "Ga 5 (5 O) 3.53 0.23 0.08", "Ga 11 (4 O) 3.53 0.17 0.22", "O 168 (Ga3) 3.60 0.22 0.19", "O 113 (Ga3) 3.65 -0.69 -0.37", "O 90 (Ga3) 3.67 0.47 0.09", "Ga 27 (4 O, was 5 O) 3.69 0.17 0.08", "O 115 (Ga3) 3.72 -0.51 0.09", "O 73 (Ga3) 3.80 0.43 0.01", "Ga 36 (4 O, was 5 O) 3.82 0.04 -0.08"]}, "initial-state_shifts_in_r²SCAN_of_the_cell's_107_O": {"mean_change_from_the_perfect_film_of_the_14_within_4_Å_eV": 0.12, "greatest_eV": {"here": 1.06, "at_the_same_sites_in_the_perfect_film": 0.87}, "number_over_+0.8_eV": {"here": 2, "at_the_same_sites_in_the_perfect_film": 2}}, "rough_addition_to_the_shifts_beside_the_defect_if_it_were_alone,_with_no_background_or_free_carriers,_as_a_point_charge_in_the_film's_calculated_static_permittivity_eV": 0.47, "mean_seconds_for_one_hole_on_16_vCPUs,_with_the_last_two_starting_from_r²SCAN's_orbitals": {"the start in PBEsol": 238, "r²SCAN": 304, "LAK": 282, "HSE06": 2080}, "run_times": ["r²SCAN ground state, with core levels and field gradients, in VASP, 2 runs (179 to 180 atoms): 483 to 773 s each on 16 vCPUs (AMD EPYC, Intel Xeon).", "single points with a core hole in r²SCAN, then LAK, then HSE06, in VASP, 2 runs (179 atoms): 2,697 to 3,113 s each on 16 vCPUs (AMD EPYC, Intel Xeon).", "LAK ground state, with core levels and field gradients, in VASP (179 atoms): 634 s on 16 vCPUs (AMD EPYC).", "HSE06 ground state, with core levels and field gradients, in VASP (179 atoms): 3,443 s on 16 vCPUs (AMD EPYC)."]}